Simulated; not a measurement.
{"formula": "Al2SbAs", "space_group": "P-4m2", "property": "a dopant's or impurity's charge states, levels and formation energy", "of": {"defect": "Sn on Al's site"}, "series": ["Guests on Al's site in Al2SbAs (P-4m2)", "Sn on Al's site in different crystals"], "results": {"r²SCAN+rVV10": {"method": {"name": "r²SCAN+rVV10 supercell at one k-point, searched from several starting structures in PBEsol, corrected for its size, and set against HSE06's band edges, with the energies of the states that are stable or nearly so from a larger supercell of 96 atoms at four k-points", "program": "VASP 6.6.1 for the supercells and the alignment of the band edges, and our DFT code for the host's permittivities, gap in HSE06 and competing phases, with our own scripts for the search, the relaxations and the size correction", "known_error": "As it's run here, 16 levels of single donors were 0.12 eV from measured ones on average, or 39% of their mean depth. It gave no value for 4 more, which may be the harder ones. The tests of the method as it's run here weren't blind: the calculation, and our rules for which values count, were refined after results on those cases had been seen, though nothing was fitted to them. With earlier builds and no larger supercell, a blind test missed our pass mark on 20 donors, whose depths were 0.15 eV from measured ones on average (75% of the mean depth). Formation energies were checked only for 8 interstitial 3d metals in Si, and were 0.43 eV (16%) from measured ones on average, and mostly too low.", "formation_energies": "They are VASP's, all shifted by under 0.01 eV, which is our DFT code's difference from it on single points at a charge of +1, each with its own elements. That is because VASP's PAW files here are lighter."}, "values": {"host_band_gap_in_HSE06_eV": 1.33, "stable_charges": [1, 0], "transition_levels": [{"charges": "+1/0", "rests_on": "a hydrogen-like model with r²SCAN's band mass", "above_valence_band_eV": 1.31, "below_conduction_band_eV": 0.02, "kind": "shallow donor"}], "formation_energy_with_fermi_level_at_valence_band_top_eV": {"+1": -0.25, "0": 1.05}, "formation_energy_with_fermi_level_in_mid_gap_eV": 0.41, "growth_for_these_energies": {"favours_the_defect": "most", "chemical_potentials_from_elements_at_0_K_eV": {"Sn": -0.01, "Al": -0.48}, "in_equilibrium_with": ["the phases into which the crystal would decompose, in its place", "elemental Sb", "solid Sn₄Sb₃ (structure by analogy)", "solid AlSb from the Materials Project"]}}, "bader_charges": {"method": "Bader's partition of r²SCAN+rVV10's density in our DFT code, on VASP's structures and spins, in units of e. They are usually much smaller than formal charges.", "by_the_cell's_charge": {"+1": {"guest": 0.63, "atom_that_it_replaces": 1.99, "nearest_neighbours": [{"element": "Sb", "count": 2, "mean_charge": -1.4, "in_the_perfect_crystal": -1.91}, {"element": "As", "count": 2, "mean_charge": -1.63, "in_the_perfect_crystal": -2.06}]}}}, "second_code": {"method": "Our DFT code repeated the stable states in r²SCAN+rVV10 as single points on VASP's structures and spins, with its own PAW files and its own energies of the elements. It then searched each for a lower electronic state, with the spin free and the atoms held. The structures, the band edges, any change in a larger supercell and any hydrogen-like estimate are taken from the first calculation, so those aren't checked.", "formation_energy_from_the_elements_in_mid_gap": {"VASP_eV": 0.88, "dft_eV": 0.88, "difference_as_percent": -0.5}, "search_by_charge": {"+1": "It found no state more than 0.05 eV lower."}}}, "HSE06": {"method": {"name": "HSE06 supercell at one k-point, with the atoms relaxed from where r²SCAN+rVV10 left them after a search in PBEsol, and corrected for its size, with r²SCAN+rVV10's changes of energy in a larger supercell of 96 atoms at four k-points", "program": "Our DFT code, after the semilocal runs in VASP 6.6.1, with our own scripts for the search, the relaxations and the size correction", "known_error": "As it's run here, 19 levels of single donors were 0.10 eV from measured ones on average, or 32% of their mean depth. It gave no value for 1 more, which may be the harder ones. The tests of the method as it's run here weren't blind: the calculation, and our rules for which values count, were refined after results on those cases had been seen, though nothing was fitted to them. With an earlier build of VASP, no larger supercell and the atoms held, a blind test missed our pass mark on 20 donors, whose depths were 0.13 eV from measured ones on average (59% of the mean depth)."}, "values": {"host_band_gap_eV": 1.34, "stable_charges": [1, 0], "transition_levels": [{"charges": "+1/0", "rests_on": "a hydrogen-like model with r²SCAN's band mass", "above_valence_band_eV": 1.32, "below_conduction_band_eV": 0.02, "kind": "shallow donor"}]}}, "DD-RSH-CAM": {"method": {"name": "DD-RSH-CAM supercell at one k-point, with the atoms relaxed from where r²SCAN+rVV10 left them after a search in PBEsol, and corrected for its size, with r²SCAN+rVV10's changes of energy in a larger supercell of 96 atoms at four k-points", "program": "Our DFT code, after the semilocal runs in VASP 6.6.1, with our own scripts for the search, the relaxations and the size correction", "known_error": "As it's run here, 20 levels of single donors were 0.15 eV from measured ones on average, or 50% of their mean depth, and mostly too deep. The tests of the method as it's run here weren't blind: the calculation, and our rules for which values count, were refined after results on those cases had been seen, though nothing was fitted to them. With an earlier build of VASP, no larger supercell and the atoms held, a blind test missed our pass mark on 17 donors, whose depths were 0.19 eV from measured ones on average (79% of the mean depth)."}, "values": {"host_band_gap_eV": 1.42, "stable_charges": [1, 0], "transition_levels": [{"charges": "+1/0", "rests_on": "a hydrogen-like model with r²SCAN's band mass", "above_valence_band_eV": 1.4, "below_conduction_band_eV": 0.02, "kind": "shallow donor"}]}}}, "agreement": "The functionals r²SCAN+rVV10, HSE06 and DD-RSH-CAM agree that this defect can turn positive (a donor level), and that it is stable at a charge of +1 and 0. A level counts here however deep it is, and needn't dope the crystal. The one level that can be compared is (+1/0): r²SCAN+rVV10, HSE06 and DD-RSH-CAM make it shallow by the same hydrogen-like model, and differ by 1% of the gap. These results aren't independent: the hybrids start from r²SCAN+rVV10's structures and spins, or from each other's, and try no other charge, and r²SCAN+rVV10 takes HSE06's band edges.", "formation_energy_from_the_elements_in_mid_gap": {"about": "The guest comes from its element at 0 K, and any atom that it replaces returns to its own, so no compound limits their chemical potentials. The Fermi level is in the middle of HSE06's gap, and each method has its own lowest charge there. The elements have r²SCAN's structures and magnetic orders in each method, but for weak moments and moves worth under 0.05 eV, and any change that r²SCAN found in a larger supercell is added in each. Unless it's noted otherwise, the r²SCAN and rev-vdW-DF2 values are VASP's, shifted by our DFT code's difference from it on single points in r²SCAN. The HSE06 value comes from the same code and supercells as its levels, with no dispersion forces. The rev-vdW-DF2 value comes from single points in VASP on r²SCAN's structures and spins, at each charge within 0.5 eV of the lowest in r²SCAN. HSE06's and rev-vdW-DF2's formation energies haven't been checked against measurements.", "r²SCAN+rVV10": {"program": "VASP, shifted towards our DFT code", "charge": 1, "energy_eV": 0.88}, "HSE06": {"program": "our DFT code", "charge": 1, "energy_eV": 0.99, "by_charge_with_fermi_level_at_valence_band_top_eV": {"+1": 0.32}}, "rev-vdW-DF2": {"program": "VASP, shifted towards our DFT code", "charge": 1, "energy_eV": 0.92}, "agreement": {"on_the_sign": "they agree", "spread_eV": 0.11, "spread_as_percent_of_the_mean_size": 12}}, "explaining_quantities": {"about": "These are for the first supercell, and the charges that came out stable, except those whose energy is only an estimate. Each functional relaxes from the last one's structure, and stops once it's predicted to gain under 8 meV more (16 in r²SCAN, after its first step), so distances may be a few hundredths of an Å off its own minimum, or still the last one's. One k-point can split bonds that should be equal, by as much as 6% for a soft centre in a narrow gap, and so a splitting of that size doesn't show a real distortion. A guest's move off its site may be false too. Orbitals are Kohn–Sham ones at the supercell's one k-point, which misses the band edges, and count from that functional's own valence-band top with no correction for the cell's charge, so they aren't transition levels. The nearest atoms needn't all be bonded.", "host_band_edges_on_r²SCAN+rVV10's_structure_with_the_mean_potentials_aligned": {"r²SCAN+rVV10": {"valence_band_top_eV": 0.0, "conduction_band_bottom_eV": 1.02}, "HSE06": {"valence_band_top_eV": -0.25, "conduction_band_bottom_eV": 1.08}}, "host_static_permittivity_in_r²SCAN_principal_values": [11.1, 11.1, 11.2], "r²SCAN+rVV10": {"moments_and_shares": "within VASP's atomic spheres", "nearest_atoms_of_the_replaced_atom_Å": {"As": [2.49, 2.5], "Sb": [2.63, 2.63]}, "by_charge": {"+1": {"no_atom_moved_in_this_functional": true, "nearest_atoms_Å": {"As": [2.65, 2.65], "Sb": [2.76, 2.76]}, "guest_off_its_site_Å": 0.04, "largest_move_of_a_host_atom_Å": 0.16, "the_cell's_moment_μB": 0, "highest_filled_orbital": {"eV": -0.37, "percent_on_the_guest": 2}, "lowest_empty_orbital": {"eV": 1.32, "percent_on_the_guest": 20}}}}, "HSE06": {"moments_and_shares": "Hirshfeld's and Voronoi's, in our DFT code", "nearest_atoms_of_the_replaced_atom_Å": {"As": [2.5, 2.5], "Sb": [2.62, 2.62]}, "by_charge": {"+1": {"nearest_atoms_Å": {"As": [2.63, 2.64], "Sb": [2.75, 2.75]}, "guest_off_its_site_Å": 0.03, "largest_move_of_a_host_atom_Å": 0.15, "the_cell's_moment_μB": 0, "highest_filled_orbital": {"eV": -0.41, "percent_on_the_guest": 1}, "lowest_empty_orbital": {"eV": 1.7, "percent_on_the_guest": 7}}}}, "DD-RSH-CAM": {"moments_and_shares": "Hirshfeld's and Voronoi's, in our DFT code", "nearest_atoms_of_the_replaced_atom_Å": {"As": [2.5, 2.5], "Sb": [2.62, 2.62]}, "by_charge": {"+1": {"no_atom_moved_in_this_functional": true, "nearest_atoms_Å": {"As": [2.65, 2.65], "Sb": [2.76, 2.76]}, "guest_off_its_site_Å": 0.04, "largest_move_of_a_host_atom_Å": 0.16, "the_cell's_moment_μB": 0, "highest_filled_orbital": {"eV": -0.42, "percent_on_the_guest": 1}, "lowest_empty_orbital": {"eV": 1.77, "percent_on_the_guest": 6}}}}}, "structure": {"host": {"relaxed_in": "r²SCAN+rVV10", "relaxed_by": "our DFT code", "cell": {"a": 4.179, "c": 5.918}, "sites": [["Al", "2g", 0, 0.5, 0.2691], ["Sb", "1a", 0, 0, 0], ["As", "1c", 0.5, 0.5, 0.5]], "starting_structure": "an ordered model of a disordered alloy, made by putting other elements into a structure from the Materials Project or the Crystallography Open Database and relaxing it with the learned potential PET-OMat"}, "defect_in_r²SCAN+rVV10": {"supercell_vectors_Å": [[-4.179, -8.358, -5.918], [4.179, -8.358, 5.918], [-8.358, 4.179, 5.918]], "the_16_nearest_atoms_from_the_guest_by_charge_Å": {"+1": [["As", -2.19, 0.0, 1.48], ["As", 2.19, 0.0, 1.49], ["Sb", 0.0, 2.22, -1.65], ["Sb", 0.0, -2.22, -1.65], ["Al", -2.09, -2.13, 2.79], ["Al", -2.09, 2.13, 2.79], ["Al", 2.09, 2.13, 2.8], ["Al", 2.1, -2.13, 2.79], ["Al", 0.0, -4.21, 0.07], ["Al", -0.01, 4.22, 0.07], ["Al", -4.22, 0.0, 0.02], ["Al", 4.22, 0.01, 0.03], ["Al", -2.14, 2.08, -3.19], ["Al", 2.13, -2.08, -3.2], ["Al", -2.14, -2.08, -3.19], ["Al", 2.14, 2.09, -3.19]]}}}, "notes": {"on all the methods": ["Charges from +1 to −1 were calculated, in a supercell of 48 atoms whose images lie 11.1 Å apart. There, at one mean-value k-point, away from Γ, VASP relaxed 42 defect structures with PBEsol, and then, with r²SCAN+rVV10, the best at each charge that the defect held. A relaxation stops, often at its first step in the second functional, once it is predicted to gain under 4 meV more in the first or 8 meV in the second (16 after its first step), and that gain is counted. One that runs out of steps may have up to 50 meV left. The size correction (after Kumagai and Oba) uses a static permittivity of 11.1 to 11.2 by axis. Of the structures in PBEsol, 28 began from random distortions, at charges of +1, 0 and −1. Where PBEsol left other forms near the best there, the lowest few were relaxed in r²SCAN+rVV10 too. Last, one in PBEsol began from the best structure of a nearby charge. That stage found no clearly lower state that is counted.", "Only the nearest neighbours are listed, so longer bonds may be left out.", "Every value leaves out spin–orbit coupling, which in r²SCAN+rVV10 narrows the host's gap by 0.17 eV (17%).", "The host was relaxed with its symmetry kept. On a coarser k-mesh that both codes took, VASP's gap with the supercell's PAW files differs from our DFT code's in HSE06 by +0.025 eV (+1.9%), and in DD-RSH-CAM by +0.101 eV (+7.2%). The conduction-band bottom is set by our DFT code's gap, so depths below it from VASP's cells would change by as much against VASP's own.", "DD-RSH-CAM's share of exact exchange comes from the electronic permittivity in r²SCAN, and wasn't made self-consistent. Fitted to the screening in the random-phase approximation on r²SCAN's bands, its inverse range is 1.17 Å⁻¹.", "The search can still miss a lower structure. In 91 settled defects of a random sample, twelve further random starting structures at each charge that they held lowered the least energy at some Fermi level by over 0.1 eV in 11, in r²SCAN's first supercell. The median of those falls was 0.4 eV (17% of the gap), and the largest 1.9 eV. Counting unstable charges too, 27 of 424 states fell by over 0.1 eV. This record's values include no such further random structures.", "To scale any error here, 0.1 eV is 7.5% of this crystal's gap in HSE06. The tests and other runs of ours that the methods' notes cite mostly used earlier builds of the programs."], "on r²SCAN+rVV10": ["Aligned by the mean electrostatic potential, HSE06's valence-band top lies 0.25 eV below r²SCAN+rVV10's, and its conduction-band bottom 0.06 eV above r²SCAN+rVV10's, whose gap is 1.02 eV with the supercell's settings. Unless it is said below, a deep level stays put while those edges move, so its depth changes by that edge's shift.", "With r²SCAN+rVV10, VASP also relaxed the states that are stable or nearly so in a larger supercell, of 96 atoms whose images lie 14.5 Å apart, and corrected them likewise. That changed their energies by −0.02 eV at +1, +0.03 eV at 0 and +0.10 eV at 0 with the electron trapped. In that cell they and the perfect crystal were last relaxed with four k-points in place of one, which by itself changed their energies by up to 0.08 eV, except that a state with a trapped or a widely spread carrier kept one, and takes that change from a state without it. In the larger cell the electron gains nothing by trapping itself. The results include those changes, while the structures are the first cell's. Any other charge takes the change of the nearest one that was repeated without a trapped carrier. Counting from the valence-band top, the first cell alone gave (+1/0) at 1.22 eV.", "The level (+1/0) is shallow: no deeper state of its electron was found by a search that began in PBEsol, and a hydrogen-like model with a calculated band mass of 0.22 free-electron masses binds it by roughly 0.024 eV.", "At a charge of +1, it has 2 As at 2.65 Å and 2 Sb at 2.76 Å, where Al had 2 As at 2.50 Å and 2 Sb at 2.63 Å.", "These energies put the crystal 37 meV per atom above its competing phases of other formulas, so it is taken as level with them, which narrows the chemical potentials' range or fixes them.", "With the Fermi level at the valence-band top, the formation energy is 2.74 eV at a charge of −1. By these runs that charge is never stable, and in a larger cell the defect may not keep it.", "With the Fermi level less than 0.25 eV above the valence-band top its energy is below zero, so it would form until it had pushed the Fermi level back.", "The chemical potentials rest on energies at 0 K in r²SCAN+rVV10, by our DFT code, of the elements, the host and any competing phases, each relaxed within its symmetry and searched for lower magnetic states in small cells. Those phases were picked from lists of known and predicted crystals by earlier calculations and learned potentials' estimates, so one may have been missed. Unmeasured cells that seem to be only the host with a little of the guest weren't counted.", "The potentials depend on a compound of which our lists have no measured structure. If it isn't really so stable, the defect would usually cost less."], "on HSE06": ["Our DFT code then relaxed the perfect cell and five of the defect's structures in HSE06, on the same lattice but without dispersion forces. The perfect cell's atoms moved by up to 0.01 Å, which gained 0.01 eV, and the defect's structures were given the same moves beforehand. The valence-band top and the gap of 1.34 eV are HSE06's by our DFT code for the crystal's own cell, whose atoms were relaxed likewise, but on a k-mesh and with its symmetry kept. That widened the gap by 0.01 eV.", "At each structure's end our DFT code searched for a lower electronic state, with the net spin free. The atoms were held in that search, so it can miss a state that is lower only once they have moved. For the states that count it found none more than 0.03 eV lower.", "With r²SCAN+rVV10, VASP also relaxed the states that are stable or nearly so in a larger supercell, of 96 atoms whose images lie 14.5 Å apart, and corrected them likewise. That changed their energies by −0.02 eV at +1 and +0.03 eV at 0. In that cell they and the perfect crystal were last relaxed with four k-points in place of one, which by itself changed their energies by up to 0.08 eV, except that a state with a trapped or a widely spread carrier kept one, and takes that change from a state without it. In the larger cell the electron gains nothing by trapping itself. HSE06 wasn't run in that cell, and its energies at those charges are given the same changes. Any other charge takes the change of the nearest one that was repeated without a trapped carrier. Where its own electron is spread and not trapped, that state takes the change of the one without it.", "As the Fermi level rises through the gap, the defect's charge goes from +1 to 0. (+1/0) is shallow: no deeper state of its electron was found, and a hydrogen-like model with a calculated band mass of 0.22 free-electron masses binds it by roughly 0.024 eV. No negative state was found to be stable in the gap (though the crossing (+1/−1) lies only 0.17 eV inside the conduction band).", "Counting from the valence-band top, the study from r²SCAN+rVV10's energies, in HSE06's gap of 1.33 eV on r²SCAN's structure, has (+1/0) shallow, about 0.024 eV from the conduction-band bottom by a hydrogen-like model.", "At a charge of +1, it has 2 As at 2.63 Å and 2 Sb at 2.75 Å, where Al had 2 As at 2.50 Å and 2 Sb at 2.62 Å.", "The defect's own relaxation in HSE06 gained 0.00 eV at +1, 0.01 eV at 0 and 0.01 eV at −1.", "A shallow level's depth isn't the hybrid's own, since the model takes the mass and permittivity that the study in r²SCAN used."], "on DD-RSH-CAM": ["Our DFT code then relaxed the perfect cell and five of the defect's structures in DD-RSH-CAM, on the same lattice but without dispersion forces. The perfect cell's atoms moved by up to 0.01 Å, which gained 0.00 eV, and the defect's structures were given the same moves beforehand. The valence-band top and the gap of 1.42 eV are DD-RSH-CAM's by our DFT code for the crystal's own cell, whose atoms were relaxed likewise, but on a k-mesh and with its symmetry kept. That widened the gap by 0.01 eV. DD-RSH-CAM's share of exact exchange falls from 100% at short range to 11% at long range, which is the inverse of the crystal's electronic permittivity, and is half way between at 0.4 Å.", "At each structure's end our DFT code searched for a lower electronic state, with the net spin free. The atoms were held in that search, so it can miss a state that is lower only once they have moved. For the states that count it found none more than 0.03 eV lower.", "With r²SCAN+rVV10, VASP also relaxed the states that are stable or nearly so in a larger supercell, of 96 atoms whose images lie 14.5 Å apart, and corrected them likewise. That changed their energies by −0.02 eV at +1 and +0.03 eV at 0. In that cell they and the perfect crystal were last relaxed with four k-points in place of one, which by itself changed their energies by up to 0.08 eV, except that a state with a trapped or a widely spread carrier kept one, and takes that change from a state without it. In the larger cell the electron gains nothing by trapping itself. DD-RSH-CAM wasn't run in that cell, and its energies at those charges are given the same changes. Any other charge takes the change of the nearest one that was repeated without a trapped carrier. Where its own electron is spread and not trapped, that state takes the change of the one without it.", "As the Fermi level rises through the gap, the defect's charge goes from +1 to 0. (+1/0) is shallow: no deeper state of its electron was found, and a hydrogen-like model with a calculated band mass of 0.22 free-electron masses binds it by roughly 0.024 eV. No negative state was found to be stable in the gap (though the crossing (+1/−1) lies only 0.12 eV inside the conduction band).", "Counting from the valence-band top, the study from r²SCAN+rVV10's energies, in HSE06's gap of 1.3 eV, has (+1/0) shallow, about 0.024 eV from the conduction-band bottom by a hydrogen-like model.", "At a charge of +1, it has 2 As at 2.65 Å and 2 Sb at 2.76 Å, where Al had 2 As at 2.50 Å and 2 Sb at 2.62 Å.", "The defect's own relaxation in DD-RSH-CAM gained 0.00 eV at +1, 0.01 eV at 0 and 0.01 eV at −1.", "A shallow level's depth isn't the hybrid's own, since the model takes the mass and permittivity that the study in r²SCAN used."]}, "run_times": ["HSE06 single point, with a search for lower states, in our DFT code (48 atoms): 80 s on 8 vCPUs (AMD EPYC).", "HSE06 relaxation, with a search for lower states, in our DFT code, 6 runs (48 atoms): 55 to 587 s each on 8 vCPUs (AMD EPYC, Intel Xeon).", "HSE06 band edges of the host in our DFT code (4 atoms): 5 s on 16 vCPUs (AMD EPYC).", "HSE06 relaxation of the host's own cell in our DFT code (4 atoms): 9 s on 8 vCPUs (AMD EPYC).", "HSE06 band edges of the host in our DFT code (4 atoms): 7 s on 8 vCPUs (AMD EPYC).", "DD-RSH-CAM single point, with a search for lower states, in our DFT code (48 atoms): 116 s on 8 vCPUs (AMD EPYC).", "DD-RSH-CAM relaxation, with a search for lower states, in our DFT code, 6 runs (48 atoms): 111 to 580 s each on 8 vCPUs (AMD EPYC, Intel Xeon).", "DD-RSH-CAM band edges of the host in our DFT code (4 atoms): 6 s on 16 vCPUs (AMD EPYC).", "DD-RSH-CAM relaxation of the host's own cell in our DFT code (4 atoms): 16 s on 8 vCPUs (Intel Xeon).", "DD-RSH-CAM band edges of the host in our DFT code (4 atoms): 11 s on 8 vCPUs (AMD EPYC).", "HSE06 single point of a reference in our DFT code, 2 runs (1 to 2 atoms): 11 to 12 s each on 8 vCPUs (AMD EPYC).", "r²SCAN+rVV10 single point, with a search for lower states, in our DFT code, 2 runs (48 atoms): 30 to 31 s each on 8 vCPUs (AMD EPYC).", "r²SCAN+rVV10 single point of a reference in our DFT code, 2 runs (1 to 2 atoms): 4 to 8 s each on 8 vCPUs (AMD EPYC)."]}